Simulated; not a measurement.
{"formula": "CaAgSn2", "space_group": "I4/mmm", "property": "Mössbauer parameters", "of": {"nucleus": "119Sn"}, "method": {"name": "r²SCAN", "program": "dft", "known_error": "In our tests its isomer shifts missed 27 measured ones by 0.12 mm/s on average, and its splittings were typically a quarter off, and too large for tin(II)."}, "notes": ["The parameters are for atoms at rest. Velocities are for the γ ray of 23.87 keV. The splitting has the sign of eQVzz, for the excited level's tabulated quadrupole moment Q of −132 mb (Stone, IAEA, INDC(NDS)-0833, 2021). A site's number counts its element's sites in the structure's order.", "The isomer shift is against CaSnO₃ or SnO₂, from the density at the nucleus by a straight line that is fitted to the measured shifts of 27 sites. How well it ranks similar crystals hasn't been tested.", "Spin–orbit coupling is left out, which can move the gradients at and beside Sn. In our tests it moved some heavy elements' by next to nothing, and Bi's in Bi₂Se₃ by over half.", "Where the asymmetry is near 1, the signs and Vzz's axis say little.", "The remaining notes are on the crystal's structure and ground state.", "r²SCAN puts grey tin, the reference for Sn, about 0.1 eV per atom too far below white tin, the metal (against the real difference in Mehl et al., arXiv:2010.07168). So a metal's formation energy can be about 0.1 eV too high for each Sn atom, as our fit to measured intermetallics also finds, with a wide scatter. That changes its energy above the hull only where elemental Sn is a competing phase."], "structure": {"cell": {"a": 4.789, "c": 16.856}, "sites": [["Ca", "4e", 0, 0, 0.1298], ["Ag", "4d", 0, 0.5, 0.25], ["Sn", "4c", 0, 0.5, 0], ["Sn", "4e", 0, 0, 0.3523]], "relaxed_in": "r²SCAN", "starting_structure": "a calculated one from the Alexandria database"}, "values": {"sites": {"Sn1": {"isomer_shift_mm_per_s": 2.68, "quadrupole_splitting_mm_per_s": -1.47, "Vzz_1e21_V_per_m2": 16.1, "asymmetry": 0.81, "Vzz_axis": "at right angles to c"}, "Sn2": {"isomer_shift_mm_per_s": 2.14, "quadrupole_splitting_mm_per_s": -0.89, "Vzz_1e21_V_per_m2": 10.7, "asymmetry": 0, "Vzz_axis": "along c"}}, "mean_isomer_shift_mm_per_s": 2.41}, "ground_state": {"method": "r²SCAN", "program": "dft", "energy_above_hull_meV_per_atom": 77, "magnetic_order": "none"}, "notes_on_the_results": {"notes": ["By Löwdin's projections, Sn1's valence shell holds 1.60 s and 2.50 p electrons, of which the p orbital along the axis of Vzz holds 0.69 electrons, and the two across it 0.91 each on average; Sn2's valence shell holds 1.55 s and 3.03 p electrons, of which the p orbital along the axis of Vzz holds 0.90 electrons, and the two across it 1.06 each on average. These counts move charge from anions to cations, so they compare only between sites with like neighbours, and to about 0.03 electron. In our tests such counts followed large changes of a gradient, but not always those of about 10%. In a few test crystals an s electron was worth about +3.6 mm/s of shift, and a p electron −0.4."]}, "run_times": {"this_property": ["r²SCAN single point with electric field gradients (8 atoms, 2,304 k-points): 19 s on 16 vCPUs (AMD EPYC).", "r²SCAN single point with electric field gradients (8 atoms, 1,125 k-points): 24 s on 4 vCPUs (AMD EPYC).", "r²SCAN single point (8 atoms, 512 k-points): 25 s on 4 vCPUs (AMD EPYC).", "Together these used 8.3 vCPU-minutes."]}}